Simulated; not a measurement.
{"series": "SiH3CH3* → CH3* + SiH3* on C54-TiSi₂(111)", "what_changes": "the layer that covers the face", "about": "These values are gathered from the members' own records, and the series may have further members that aren't given here. A pair of members is compared in the methods that have both. The methods disagree on it if two put it in opposite orders, each by more than any stated margin, and it's otherwise too close to tell if one is within that margin. Signs are counted likewise. A percentage is null where the mean size is within the margin. Agreement between methods doesn't show that they're right.", "quantities": [{"quantity": "the top above the free molecule, in eV", "methods_and_checks": ["Plane-wave PAW DFT. rev-vdW-DF2 made the structures and vibrations, from starts that learned potentials proposed, and r²SCAN+rVV10, optB88-vdW and RPBE are single points on those structures. optB88-vdW is close kin to rev-vdW-DF2, so their agreement shows little. RPBE has no dispersion, so it binds large fragments too weakly, to the slab and to each other. A star marks what is adsorbed. Energies are electronic, with no zero-point energy unless they say so. PET-MAD ran with D3 dispersion. A covered cell keeps its whole layer, and no barrier to getting through that is counted. Against 15 barriers of small molecules on Ru, Rh, Ir and NiAl, derived from measurements (three are those of functionals that match molecular beams, one of them RPBE), the mean absolute error was 0.41 eV (46% of the mean size) in rev-vdW-DF2, 0.50 (55%) in r²SCAN+rVV10, 0.35 (39%) in optB88-vdW and 0.16 (18%) in RPBE. On average rev-vdW-DF2 put the 7 from the gas 0.56 eV (77%) too low, the 5 splittings on the surface 0.29 eV (31%) too low and the 3 recombinations 0.28 eV (22%) too high. In rev-vdW-DF2, 29 differences between them of over 0.2 eV (0.87 on average) were 58% off, and 86% had the right sign. So rev-vdW-DF2 missed our pass mark (0.2 eV and 25%, with differences under 50% off and 85% right in sign). RPBE met it. Trends between faces are barely tested. No measured case had a halogen, a precursor or a large ligand, or was on Mo or a silicide. That check is of clean faces. Among spectators only two values were checked, water's binding among O on Ru and CO's barrier to burning among O on Rh (with 0.44 of a layer, against the measured 0.5), and the mean absolute error was 0.18 eV (20% of the mean size) in rev-vdW-DF2, 0.33 (37%) in r²SCAN+rVV10, 0.18 (21%) in optB88-vdW and 0.27 (30%) in RPBE. These are too few for a pass."], "members": [{"member": "none", "rev-vdW-DF2": 0.38, "r²SCAN+rVV10": 0.36, "optB88-vdW": 0.47, "RPBE": 1.05}, {"member": "C6H6*, 3 in the cell, or 1.7 a nm² (C6H6 is benzene, C6H6)", "note": "Its own record lists doubts.", "rev-vdW-DF2": 0.33, "r²SCAN+rVV10": 0.36, "optB88-vdW": 0.38, "RPBE": 1.06}, {"member": "N(CH3)2*, 5 in the cell, or 3.7 a nm²", "note": "Its own record lists doubts. ", "rev-vdW-DF2": 1.6, "r²SCAN+rVV10": 1.63, "optB88-vdW": 1.63, "RPBE": 2.56}, {"member": "(Cp)*, 7 in the cell, or 3.9 a nm² (Cp is cyclopentadienyl, C5H5)", "note": "Its own record lists doubts. ", "r²SCAN+rVV10": 1.2, "optB88-vdW": 1.13, "RPBE": 2.13}, {"member": "CH3CH(CH3)O*, 6 in the cell, or 4.4 a nm²", "note": "Its own record lists doubts. ", "r²SCAN+rVV10": 1.82, "optB88-vdW": 1.75, "RPBE": 2.63}, {"member": "I*, 8 in the cell, or 5.9 a nm²", "note": "Its own record lists doubts. ", "rev-vdW-DF2": 1.25, "r²SCAN+rVV10": 1.37, "optB88-vdW": 1.38, "RPBE": 2.65}, {"member": "Br*, 12 in the cell, or 8.8 a nm²", "note": "On the lowest proposed path DFT couldn't converge this step's saddle, so the barrier is only an estimate, which may be too high or too low. Its own record lists doubts. ", "r²SCAN+rVV10": 2.11, "optB88-vdW": 2.03, "RPBE": 3.38}, {"member": "Si*, 12 in the cell, or 8.8 a nm²", "rev-vdW-DF2": 1.31, "r²SCAN+rVV10": 1.34, "optB88-vdW": 1.33, "RPBE": 2.0}, {"member": "Cl*, 14 in the cell, or 10.3 a nm²", "note": "Its own record lists doubts. ", "r²SCAN+rVV10": 1.75, "optB88-vdW": 1.7, "RPBE": 3.1}]}]}